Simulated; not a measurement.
{"formula": "Ag2Al2Se3S", "space_group": "C2", "property": "relaxed structure and formation energy", "method": {"name": "r²SCAN", "program": "dft", "known_error": "On compounds other than oxides and halides in our tests, it missed measured formation enthalpies by 0.06 eV per atom and volumes by 1.6% on average. Its competing phases and elements may have used any of our builds. Put on one zero, their energies agreed within 0.13 meV per atom in nine of ten, but about one magnetic run in fifty ended in another state."}, "notes": ["A learned potential took the relaxation's first steps, and DFT finished it. No distortion of lower symmetry was looked for, except any that an order of spins or orbitals brings, so the crystal may be unstable against one.", "The hull is built from a list of measured and predicted phases of these elements, in the same method. Most of those were relaxed by a learned potential and then loosely by DFT, which in a few left the potential's cell as it was.", "In our tests the cohesive energies of 22 transition metals missed by 0.4 eV per atom on average, and a compound carries its elements' errors in proportion.", "A label such as Se1 counts that element's sites, in the structure's order.", "The formation energy is relative to fcc Ag, fcc Al, trigonal Se and orthorhombic S₈.", "Our list of phases has no other structure of this formula, so none was compared.", "r²SCAN puts Cu's and Ag's filled d levels too high, so such a compound's gap is typically 0.6 to 1.1 eV too narrow, and can close."], "values": {"formation_energy_eV_per_atom": -0.781, "energy_above_hull_meV_per_atom": 3, "cohesive_energy_eV_per_atom": 3.71, "band_gap_eV": 1.96, "gap_is_direct": true, "least_direct_gap_eV": 1.96, "density_g_per_cm3": 4.72, "volume_Å3_per_atom": 23.68, "magnetic_order": "none", "dimensions_of_bonding": 3, "is_polar": true, "nearest_neighbours_Å": {"Al–S": 2.27, "Al–Se": 2.39, "Ag–S": 2.55}, "neighbours": {"Ag": "1 S at 2.55 Å and 3 Se (1 at 2.65, 1 at 2.68 and 1 at 2.69 Å) [AgSSe₃ tetrahedron, angles 100 to 123°]", "Al": "1 S at 2.27 Å and 3 Se at 2.39 Å [AlSSe₃ tetrahedron]", "Se1": "2 Al at 2.39 Å (114° apart) and 2 Ag at 2.68 Å", "Se2": "2 Al at 2.39 Å (116° apart) and 2 Ag at 2.65 and 2.69 Å", "S": "2 Al at 2.27 Å (119° apart) and 2 Ag at 2.55 Å"}, "shortest_distances_of_other_pairs_Å": {"Ag–Ag": 3.66, "Ag–Al": 3.9, "Al–Al": 3.91}, "lowest_mixture_of_other_formulas": [{"formula": "AgAlSe2", "space_group": "I-42d", "share_of_atoms": 0.75, "formation_energy_eV_per_atom": -0.741, "structure_is_from": "the Materials Project"}, {"formula": "AgAlS2", "space_group": "I-42d", "share_of_atoms": 0.25, "formation_energy_eV_per_atom": -0.913, "structure_is_from": "the Materials Project"}], "energy_above_that_mixture_meV_per_atom": 3}, "structure": {"cell": {"a": 12.223, "b": 5.982, "c": 5.883, "beta": 118.28}, "sites": [["Ag", "4c", 0.1158, 0, 0.8415], ["Al", "4c", 0.1233, 0.489, 0.3775], ["Se", "2a", 0, 0.7069, 0], ["Se", "4c", 0.2539, 0.7348, 0.7204], ["S", "2b", 0, 0.296, 0.5]], "relaxed_in": "r²SCAN", "before_relaxation": {"source": "a calculated one from the Open Quantum Materials Database", "space_group": "C2", "cell": {"a": 12.376, "b": 6.002, "c": 5.956, "beta": 118.05}, "sites": [["Ag", "4c", 0.1197, 0, 0.8606], ["Al", "4c", 0.1219, 0.4816, 0.3785], ["Se", "2a", 0, 0.6997, 0], ["Se", "4c", 0.2499, 0.7358, 0.7157], ["S", "2b", 0, 0.2827, 0.5]]}}, "notes_on_the_results": {"notes": ["Through its 3 Se and 1 S, Ag shares corners with 4 Ag (Ag–S/Se–Ag 92 to 103°) and 8 Al. Through its 3 Se and 1 S, Al shares corners with 8 Ag and 4 Al (Al–S/Se–Al 114 to 119°).", "The relaxed crystal is itself among the listed phases, one from OQMD.", "No moments survive from a start with parallel spins.", "The band gap is direct, at Γ."]}, "run_times": {"relaxation_and_ground_state": ["The learned potential PET-MAD, first guess at the structure, which DFT may not use (8 atoms): 12 s on 4 vCPUs (AMD EPYC).", "r²SCAN single point, 2 runs (8 atoms): 27 s (60 k-points, spin-polarised) and 30 s (200 k-points) on 4 vCPUs (Intel Xeon).", "r²SCAN relaxation (8 atoms, 60 k-points, 4 steps): 17 s on 4 vCPUs (Intel Xeon).", "r²SCAN single point with band energies (8 atoms, 60 k-points, bands at 103 k-points): 6 s on 16 vCPUs (AMD EPYC).", "r²SCAN single point with band energies (8 atoms, 60 k-points, bands at 25 k-points): 6 s on 4 vCPUs (AMD EPYC 9R45).", "Together these used 7.7 vCPU-minutes."]}}